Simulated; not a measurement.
{"formula": "CdGa4Sb4Se", "space_group": "R3m", "property": "surface energy and band edges", "of": {"face": "(0 0 0 1)", "terminations": ["Ga, with Sb at 0.88 Å and Cd at 3.64 Å beneath it as cut", "Sb, with Ga at 0.88 Å, Sb at 3.53 Å, Ga at 4.40 Å, Sb at 7.06 Å, Ga at 7.91 Å and Se at 10.35 Å beneath it as cut"]}, "method": {"name": "r²SCAN+rVV10 on a slab", "program": "dft"}, "notes": ["The cut breaks 6.2 Ga–Sb (2.65 Å) bonds per nm², for the two new faces together.", "The slab's two sides differ, so its energy and stress are their means, and any pair of numbers is in the order of the terminations.", "The slab is bare and stoichiometric. A learned potential (PET-OMat) chose its cut.", "The values leave out spin–orbit coupling.", "The remaining notes are on the crystal's structure and ground state.", "The ground state's two gaps alone don't show whether spin–orbit coupling has inverted the bands.", "With spin–orbit coupling a gap in r²SCAN+rVV10 is usually too narrow, unless the bands are inverted, so it needn't be nearer the real one than the gap without."], "caution": "Some of these results are doubtful; see the notes after them.", "structure": {"cell": {"a": 4.312, "c": 53.007}, "sites": [["Cd", "3a", 0, 0, 0], ["Ga", "3a", 0, 0, 0.1981], ["Ga", "3a", 0, 0, 0.3986], ["Ga", "3a", 0, 0, 0.5979], ["Ga", "3a", 0, 0, 0.7982], ["Sb", "3a", 0, 0, 0.1481], ["Sb", "3a", 0, 0, 0.5479], ["Sb", "3a", 0, 0, 0.7481], ["Sb", "3a", 0, 0, 0.9478], ["Se", "3a", 0, 0, 0.3526]], "relaxed_in": "r²SCAN+rVV10", "starting_structure": "a calculated one, made by putting other elements into a structure from the Materials Project or the Crystallography Open Database and relaxing it with the learned potential PET-OMat", "slab": {"atoms": 20, "thickness_A": 35.3, "surface_cell": {"a": 4.31, "b": 4.31, "gamma": 120.0}}}, "values": {"mean_surface_energy_J_per_m2": null, "ionisation_energy_eV": null, "electron_affinity_eV": null}, "ground_state": {"method": "r²SCAN+rVV10", "program": "dft", "energy_above_hull_meV_per_atom": 7, "magnetic_order": "none"}, "notes_on_the_results": {"notes": ["As cut, the slab seems to have an electric field inside, from a polar cut or from charge that passes between its sides, and it wasn't relaxed. Another termination of this face needn't have one. Such a field tilts a slab's levels, and makes its energy depend on its thickness. So its figures are unreliable, and none is given as a value.", "The remaining notes are on the crystal's structure and ground state.", "In r²SCAN+rVV10, a gap as narrow as this crystal's is often half the real one, or less."], "on_the_method": {"known_error": "None applies, since it gives no value."}}, "run_times": {"this_property": ["The learned potential PET-OMat, first guess at the structure, which DFT may not use (10 atoms): 9 s on 4 vCPUs (AMD EPYC).", "The learned potential PET-OMat, screening and relaxations of candidate slabs, 5 runs (at most 128 atoms): from 18 s (1 face) to 7.5 min (14 faces) on 16 vCPUs, summing to 12 min.", "r²SCAN+rVV10 relaxation in a fixed cell, 4 runs (6 k-points, cell with vacuum): from 47 s (50 atoms, 4 steps) to 2.5 min (80 atoms, 4 steps) on 16 vCPUs (AMD EPYC), summing to 6.5 min.", "r²SCAN+rVV10 single point, 9 runs: from 13 s (10 atoms, 98 k-points) to 3.0 min (10 atoms, 676 k-points) on 4 vCPUs, summing to 11 min.", "r²SCAN+rVV10 single point, 25 runs: from 19 s (20 atoms, 49 k-points, cell with vacuum) to 14 min (100 atoms, 28 k-points, cell with vacuum) on 16 vCPUs, summing to 1.7 h.", "r²SCAN+rVV10 single point (160 atoms, 14 k-points, cell with vacuum): 11 min on 32 vCPUs (AMD EPYC).", "r²SCAN+rVV10 single point with band energies, 2 runs (80 atoms, cell with vacuum): 4.6 min (7 k-points, bands at 15 k-points) and 6.6 min (8 k-points, bands at 17 k-points) on 16 vCPUs (AMD EPYC).", "r²SCAN+rVV10 single point with band energies, 2 runs (10 atoms, bands at 1 k-point): 10 s (64 k-points) and 17 s (100 k-points) on 4 vCPUs.", "HSE06 single point with band energies (10 atoms, 64 k-points, bands at 3 k-points): 59 s on 16 vCPUs (AMD EPYC).", "HSE06 single point (50 atoms, 3 k-points, cell with vacuum): 37 min on 16 vCPUs (AMD EPYC).", "HSE06 single point (50 atoms, 4 k-points, cell with vacuum): 50 min on 32 vCPUs (AMD EPYC).", "Together these used 79 vCPU-hours.", "These runs were for 10 cuts of its faces together."]}}